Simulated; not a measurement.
{"material": "amorphous As₁₅Ge₁₂Se₆₃Te₁₀", "family": "selector and phase-change alloys", "design": {"base": "Se", "second": "As", "second_percent": 15, "third": "Ge", "third_percent": 12, "fourth": "Te", "fourth_percent": 10}, "nominal_atomic_percent": {"As": 15.0, "Ge": 12.0, "Se": 63.0, "Te": 10.0}, "method": "One cell of this glass, which learned potentials quenched from the melt and DFT then relaxed. One cell's values scatter about the glass's. The melts were cooled under a load, which was chosen to bring six trial glasses near their measured densities. So fast a quench leaves more disorder than a real glass has, and the composition may really crystallise or unmix. VASP then calculated the cells in r²SCAN+rVV10 at one k-point, without spin. A cell counts as relaxed if no force is over 0.15 eV/Å. A learned potential proposes how the ions follow a strain or a field, and directions in which it slides are pinned. That can leave one cell's modulus a fifth too high. The moduli are Voigt's averages, an upper bound. Neighbours are counted within 0.4 Å of the sum of their covalent radii but not across four-membered rings, and their means are over the atoms. The mean bond length averages each kind of bond's median. The formation energy is from the elements' crystals and molecules, whose runs had their own cutoff and k-meshes, with no correction. The electrons' responses are plain r²SCAN's. The spectrum is of independent electrons on a finer mesh, with the empty bands raised by HSE06's shift. Tauc's line is fitted where α is 100,000 to 400,000 per cm. The index is at 1550 nm, from that spectrum alone. The index leaves out the defects' absorption, below the Tauc gap or under 0.25 eV in r²SCAN. A nearly gapless cell's index can be a fifth from the others'.", "check_against_measurements": {"summary": "Against measurements on chalcogenide films and glasses, this method's mean error, and its root-mean-square error in a change, were: density 3% low and 4% (32 cases, and 1 with no value); Young's modulus 14% low and 20% (32 cases); index 7% high and 11% (18 cases); dielectric constant κ 4% high and 24% (8 cases, and 2 with no value); Tauc gap 22% low and 29% (27 cases). Over amorphous materials of all sorts, they were 1% high and 2% for 50 bond lengths, and 1% high and 13% for 53 coordination numbers. Between like materials the Tauc gap did no better than predicting no change. There were too few cases to judge dielectric constant κ. No formation energy or thermal conductivity was compared.", "properties": {"density": {"bar": "met", "least_change_taken_as_resolved": "10%"}, "Young's modulus": {"bar": "missed, with an error in a change of 20%, against a bar of 13% and 44% for predicting no change", "least_change_taken_as_resolved": "22%"}, "refractive index": {"bar": "missed, with an error in a change of 11%, against a bar of 3.5% and 22% for predicting no change", "least_change_taken_as_resolved": "13%"}, "mean bond length": {"bar": "missed, with an error in a change of 2.7% among films, against a bar of 2% and 22% for predicting no change", "least_change_taken_as_resolved": "4%"}, "mean coordination number": {"bar": "missed, with an error in a change of 13% (15% among films), against a bar of 10% and 69% for predicting no change", "least_change_taken_as_resolved": "17%"}}, "failed": {"Tauc gap, between like materials": "an error in a change of 29%, against a bar of 9% and 24% for predicting no change"}}, "atoms_in_the_cell": {"As": 14, "Ge": 12, "Se": 62, "Te": 10}, "density_g_per_cm3": 4.402, "youngs_modulus_gpa": 13.517, "mean_coordination": 2.408, "mean_bond_length_angstrom": 2.431, "formation_energy_ev_per_atom": -0.065, "static_dielectric_constant": 9.669, "refractive_index": 2.722, "tauc_gap_ev": 1.421, "bulk_modulus_gpa": 11.188, "shear_modulus_gpa": 5.204, "electronic_dielectric_constant": 7.279, "hse06_gap_between_levels_at_gamma_ev": 1.128, "failures": [], "structure_from_the_learned_potential": {"cubic_cell_side_angstrom": 14.378, "positions_angstrom": {"As": [[10.483, 13.623, 4.53], [0.079, 8.571, 2.416], [2.725, 4.294, 12.799], [6.734, 7.061, 10.512], [0.141, 0.502, 10.876], [6.102, 8.507, 3.158], [0.012, 11.895, 3.285], [9.895, 5.514, 0.908], [6.514, 3.926, 0.42], [7.606, 12.044, 6.376], [6.815, 1.77, 5.372], [6.579, 7.155, 0.087], [6.268, 1.816, 12.003], [11.868, 2.088, 1.308]], "Ge": [[3.841, 14.241, 10.386], [3.859, 10.916, 8.443], [0.983, 6.686, 11.83], [6.362, 13.067, 3.698], [11.778, 8.48, 8.192], [7.362, 10.139, 12.641], [12.211, 11.858, 9.71], [9.512, 2.994, 12.955], [10.31, 11.67, 12.132], [2.844, 7.496, 8.934], [4.505, 8.45, 5.838], [13.008, 5.33, 2.426]], "Se": [[13.896, 3.35, 1.483], [1.97, 8.362, 0.959], [1.154, 1.742, 4.247], [9.843, 11.73, 9.807], [1.778, 14.135, 9.271], [9.518, 5.383, 12.906], [2.467, 7.507, 6.586], [14.267, 2.591, 9.678], [11.878, 1.117, 4.821], [6.657, 9.474, 10.479], [1.55, 12.256, 1.346], [5.149, 12.547, 1.723], [9.076, 13.255, 13.423], [5.899, 4.151, 12.472], [8.622, 3.378, 5.514], [0.895, 6.282, 9.482], [12.081, 12.034, 5.482], [5.128, 1.827, 9.894], [0.49, 6.431, 3.409], [7.946, 11.334, 4.05], [5.428, 13.107, 5.867], [11.564, 4.467, 4.097], [2.75, 9.579, 10.066], [4.072, 9.629, 3.868], [11.092, 7.618, 10.263], [3.022, 4.045, 0.834], [7.481, 0.738, 3.283], [5.635, 9.625, 7.521], [8.509, 1.994, 11.044], [8.213, 2.216, 0.424], [12.649, 11.9, 12.089], [11.15, 9.948, 4.949], [3.216, 6.733, 12.592], [5.124, 3.181, 4.359], [0.32, 4.731, 12.95], [12.996, 13.802, 8.69], [13.394, 10.151, 8.531], [12.016, 3.074, 9.939], [4.703, 2.432, 0.994], [4.767, 6.141, 9.364], [7.118, 12.522, 12.34], [0.725, 9.849, 4.319], [5.88, 9.466, 14.345], [9.052, 13.982, 6.54], [8.634, 7.522, 1.377], [9.908, 9.303, 6.864], [6.363, 7.154, 5.149], [1.66, 1.331, 12.778], [7.974, 6.798, 8.467], [12.81, 6.883, 6.754], [5.244, 12.592, 9.378], [2.315, 13.071, 5.533], [5.046, 6.749, 1.854], [3.178, 13.796, 2.079], [11.39, 13.11, 1.493], [9.898, 5.766, 9.294], [9.626, 9.647, 13.168], [1.98, 11.321, 7.034], [11.641, 2.029, 13.248], [11.958, 6.771, 0.867], [13.269, 0.142, 1.181], [13.969, 8.533, 12.295]], "Te": [[10.736, 6.567, 5.254], [1.3, 9.974, 13.542], [2.834, 3.11, 7.638], [14.289, 0.161, 5.776], [10.752, 1.291, 8.46], [12.548, 10.786, 1.643], [5.038, 4.392, 6.594], [1.048, 3.834, 5.717], [8.591, 3.098, 8.078], [3.395, 13.881, 12.906]]}}, "structure_relaxed_by_dft": {"cubic_cell_side_angstrom": 14.506, "positions_angstrom": {"As": [[10.45, 13.296, 4.707], [0.182, 8.618, 2.351], [2.931, 4.383, 12.857], [6.628, 7.242, 10.66], [0.153, 0.623, 11.142], [6.126, 8.63, 3.219], [14.368, 12.0, 3.432], [10.016, 5.566, 1.017], [6.647, 3.913, 0.459], [7.335, 12.36, 6.559], [6.977, 1.751, 5.241], [6.749, 7.191, 0.144], [6.416, 1.948, 12.093], [12.077, 2.117, 1.218]], "Ge": [[3.858, 0.017, 10.531], [3.671, 11.203, 8.506], [1.182, 6.797, 11.949], [6.393, 13.15, 3.661], [11.836, 8.32, 8.313], [7.467, 10.23, 12.725], [12.302, 11.789, 9.647], [9.635, 3.079, 13.055], [10.415, 11.731, 12.102], [2.829, 7.702, 9.006], [4.43, 8.626, 5.909], [13.27, 5.295, 2.521]], "Se": [[14.131, 3.375, 1.382], [2.17, 8.568, 0.99], [0.79, 1.854, 4.4], [9.926, 11.663, 9.773], [1.745, 14.366, 9.495], [9.694, 5.475, 13.123], [2.394, 7.691, 6.669], [14.374, 2.744, 9.937], [12.202, 0.416, 4.605], [6.726, 9.644, 10.546], [1.472, 12.479, 1.587], [5.092, 12.646, 1.726], [9.194, 13.381, 13.332], [6.094, 4.286, 12.629], [8.739, 3.421, 5.335], [1.031, 6.309, 9.611], [11.959, 11.742, 5.805], [5.191, 1.952, 10.026], [0.626, 6.492, 3.397], [7.808, 11.348, 4.395], [5.268, 13.46, 5.708], [12.015, 4.255, 4.247], [2.643, 9.796, 10.132], [4.001, 9.644, 3.848], [11.204, 7.6, 10.464], [3.204, 4.029, 0.762], [7.664, 0.594, 3.195], [5.462, 9.999, 7.52], [8.622, 2.195, 11.072], [8.356, 2.19, 0.35], [12.768, 11.906, 12.016], [11.184, 9.654, 5.105], [3.461, 6.818, 12.621], [5.213, 3.073, 4.219], [0.534, 4.897, 13.159], [13.103, 13.799, 8.721], [13.438, 10.045, 8.488], [12.109, 3.186, 10.082], [4.837, 2.36, 0.847], [4.941, 6.574, 9.043], [7.213, 12.599, 12.323], [0.617, 9.912, 4.337], [6.019, 9.49, 14.451], [9.129, 14.048, 6.611], [8.792, 7.608, 1.424], [9.907, 8.947, 6.977], [6.386, 7.414, 5.304], [1.693, 1.422, 12.932], [8.032, 6.818, 8.712], [12.95, 6.649, 7.042], [5.125, 12.852, 9.388], [1.774, 13.456, 5.796], [5.196, 6.803, 1.914], [3.187, 13.93, 2.308], [11.549, 13.257, 1.158], [9.981, 5.785, 9.506], [9.723, 9.751, 13.256], [1.717, 11.542, 7.131], [11.776, 2.1, 13.308], [12.096, 6.8, 1.104], [13.461, 0.169, 1.061], [14.304, 8.665, 12.424]], "Te": [[10.94, 6.226, 5.446], [1.526, 10.094, 13.609], [2.926, 3.085, 7.637], [14.157, 0.541, 6.356], [10.937, 1.562, 8.361], [12.733, 10.99, 1.564], [4.965, 4.405, 6.365], [0.872, 3.843, 6.0], [8.71, 3.183, 7.886], [3.426, 14.069, 13.041]]}}, "run_times": ["melt and quench on a learned NEP in LAMMPS, and an anneal on PET-MAD-S 1.6, 6 runs (98 to 102 atoms): 1,220 to 1,676 s each on 4 vCPUs (AMD EPYC).", "r²SCAN+rVV10 relaxation in VASP, 6 runs (98 to 102 atoms): 552 to 2,520 s each on 16 vCPUs (AMD EPYC, Intel Xeon).", "r²SCAN response to a field in VASP, 4 runs (98 to 102 atoms): 1,266 to 3,234 s each on 16 vCPUs (AMD EPYC, Intel Xeon).", "r²SCAN+rVV10 force constants in VASP, 4 runs (98 to 102 atoms): 835 to 1,056 s each on 16 vCPUs (AMD EPYC, Intel Xeon).", "r²SCAN+rVV10 elastic constants in VASP, 5 runs (98 to 102 atoms): 863 to 1,259 s each on 16 vCPUs (AMD EPYC).", "HSE06 levels in VASP, 4 runs (98 to 102 atoms): 194 to 260 s each on 16 vCPUs (AMD EPYC, Intel Xeon).", "r²SCAN optical spectrum in VASP, 4 runs (98 to 102 atoms): 419 to 926 s each on 16 vCPUs (AMD EPYC, Intel Xeon).", "r²SCAN+rVV10 elastic constants in VASP, with no result: 1,265 s on 16 vCPUs (AMD EPYC)."]}